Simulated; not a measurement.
{"formula": "Zr3CoC", "space_group": "Cmcm", "property": "a calculation that gave no result", "of": {"calculation": "a search for hops in a learned potential", "settings": {"ion": "Zr", "by": "vacancy"}}, "method": {"name": "a search for hops in a learned potential, for the crystal as relaxed in r²SCAN", "program": "UPET 0.3.1, and the DFT code"}, "notes": ["The remaining notes are on the crystal's structure and ground state.", "r²SCAN puts the magnetic metals Cr, Fe and Co too low in energy beside many of their compounds, so one that has been made can seem unstable, most of all where that element is among its competing phases.", "r²SCAN can give a metal moments that are too large, or that the real one lacks, and can choose the wrong order."], "caution": "The crystal's structure or ground state is in some doubt; see the notes after the results.", "structure": {"cell": {"a": 3.319, "b": 11.338, "c": 8.896}, "sites": [["Zr", "4c", 0, 0.0677, 0.25], ["Zr", "8f", 0, 0.3681, 0.0647], ["Co", "4c", 0, 0.7491, 0.25], ["C", "4a", 0, 0, 0]], "relaxed_in": "r²SCAN", "starting_structure": "a calculated one from the Open Quantum Materials Database"}, "ground_state": {"method": "r²SCAN", "program": "dft", "energy_above_hull_meV_per_atom": 70, "magnetic_order": "antiferromagnetic", "kind_of_order_is_decided_in_this_method": false}, "notes_on_the_results": {"notes": ["No barrier is given for Zr by vacancies, since the lowest path that was found between Zr's own sites needs a hop of 3.26 Å, while Co's lie 2.64 Å from them, so that a cycle of jumps through those, which isn't tried, may be lower. So DFT had no sound path to calculate. The search ran in the learned potential PET-OMat, in a supercell of 80 atoms that repeats every 11.1 Å, with the crystal's lattice held. The vacancy and its saddles were then relaxed again in a cell of 320 atoms (17.5 Å), whose energies are given. The vacancy is lowest at Zr1. It is 0.04 eV higher at Zr2. Energies are counted from the vacancy's lowest form. The vacancy's lowest hops are one from Zr2 to Zr2, of 3.30 Å along c, with its saddle at 1.62 eV; one from Zr1 to Zr2, of 3.26 Å, at 1.85 eV; one from Zr1 to Zr2, of 3.34 Å, at 2.05 eV; one from Zr2 to Zr2, of 3.35 Å, at 2.10 eV; one from Zr1 to Zr1, of 3.32 Å along a, at 2.35 eV. Of 11 candidate hops, 8 were followed to a saddle. The search dropped 3 of the 11 beforehand, for lying over about 5 eV halfway or for sliding to another resting place. As the potential relaxes them, without DFT, the hops that it followed to a saddle cross the crystal along a at 1.85 eV, which fails a check and may be far off. That figure doesn't count as a value. Every barrier, place, length and energy here, but the perfect crystal's, comes from structures that the learned potential relaxed and DFT didn't. Within one search, any second potential only recalculates the energies, with no atom moved, and its figures aren't given here.", "The remaining notes are on the crystal's structure and ground state.", "The magnetic order is undecided, since the lowest states are too close to rank with confidence."]}, "run_times": {"this_calculation": ["The learned potential PET-OMat, relaxations and nudged elastic bands for a vacancy's hops, then single points of the smaller cell in MACE-MPA-0 (79 atoms, at least 8 paths, minima and saddles relaxed again with 319 atoms): 2.3 min on 16 vCPUs (AMD EPYC)."]}}